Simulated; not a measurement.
{"formula": "Fe5Si3", "space_group": "Pbam", "property": "magnetic ground state among collinear orders", "method": {"name": "r²SCAN", "program": "dft", "known_error": "On metals of V to Ni other than oxides and halides in our tests, it told rightly whether a magnet has a net moment or is an antiferromagnet in 82 of 96, made strong magnets' net moments 14% too large on average, and gave moments to 13 of 22 that have no magnetic order. Its competing phases and elements may have used any of our builds. Put on one zero, their energies agreed within 0.13 meV per atom in nine of ten, but about one magnetic run in fifty ended in another state."}, "notes": ["The moments are spins alone, and a site's is that within a sphere whose radius is about 0.4 of its atom's shortest bond.", "A label such as Fe1 counts that element's sites, in the structure's order.", "r²SCAN puts the magnetic metals Cr, Fe and Co too low in energy beside many of their compounds, so one that has been made can seem unstable, most of all where that element is among its competing phases.", "Plain r²SCAN's moments in the antiferromagnetic metals that we tested were about right where the measured ones are large, but 1 to 2 μB too high where those are about 2 μB or less. Plain r²SCAN also gives moments, small or large, to many metals that have no magnetic order."], "caution": "Some of these results are doubtful; see the notes after them.", "values": {"magnetic_order": "antiferromagnetic", "kind_of_order_is_decided_in_this_method": false, "net_moment_μB_per_formula_unit": 0.0, "site_moments_μB": {"Fe1": [2.21, -2.21], "Fe2": [2.48, -2.48], "Fe3": [1.83, -1.83], "Si1": [0.03, -0.03]}, "list_of_orders": [{"order": "the ground state's order (spins opposed in none of the Fe1–Fe2 pairs at 2.44 Å, none of the Fe2–Fe2 pairs at 2.45 Å, half of the Fe2–Fe3 pairs at 2.62 Å and all of the Fe3–Fe3 pairs at 3.67 Å)", "energy_meV_per_magnetic_atom": -30}, {"order": "parallel spins", "energy_meV_per_magnetic_atom": 0}, {"order": "spins opposed in none of the Fe1–Fe2 pairs at 2.44 Å, none of the Fe2–Fe2 pairs at 2.45 Å, half of the Fe2–Fe3 pairs at 2.62 Å and none of the Fe3–Fe3 pairs at 3.67 Å", "energy_meV_per_magnetic_atom": 1.5}, {"order": "spins opposed in all of the Fe1–Fe2 pairs at 2.44 Å, none of the Fe2–Fe2 pairs at 2.45 Å, none of the Fe2–Fe3 pairs at 2.62 Å and none of the Fe3–Fe3 pairs at 3.67 Å", "energy_meV_per_magnetic_atom": 87}]}, "measured": ["Measured on Fe5Si3 (D8_8 (Mn5Si3 type), P63/mcm): saturation moment per atom 0.606 μB (0 K)."], "structure": {"cell": {"a": 4.903, "b": 9.655, "c": 3.798}, "sites": [["Fe", "2a", 0, 0, 0], ["Fe", "4g", 0.0752, 0.2498, 0], ["Fe", "4h", 0.1853, 0.6086, 0.5], ["Si", "2c", 0, 0.5, 0], ["Si", "4h", 0.1801, 0.862, 0.5]], "relaxed_in": "r²SCAN", "starting_structure": "a guess, made by putting other elements into another crystal's structure, and relaxing or resizing it with learned potentials"}, "ground_state": {"method": "r²SCAN", "program": "dft", "energy_above_hull_meV_per_atom": 96}, "notes_on_the_results": {"notes": ["By their coarse meshes of k-points, the list's energies can be several meV off.", "Another structure of this formula, a measured one (COD 9009219) in space group P6_3/mcm, lies 89 meV per atom below the crystal.", "The magnetic order is undecided, since the lowest states are too close to rank with confidence. One of them has a net moment of 10.0 μB per formula unit, and the values are for another. Spins are parallel out to 2.45 Å, and opposed in half of the Fe2–Fe3 pairs at 2.62 Å and in half of the Fe1–Fe3 pairs at 2.66 Å.", "This is the lowest state found from 41 collinear starts. The list's distances and energies, per Fe, are from rougher runs with fewer k-points, on one structure close to the final one. With the two compared states relaxed and with the full k-points, this state lies 1.9 meV per Fe below parallel spins. The list leaves out further states, from +31 up.", "In its magnetic order, a distortion strains the crystal by up to 1.8% and shifts atoms by up to 0.04 Å, which is averaged out in the structure that is given."]}}